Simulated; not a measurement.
{"formula": "Ba3W2O9", "space_group": "R-3c", "property": "orbital make-up of the electronic states", "method": {"name": "r²SCAN, with Löwdin's projections of the states", "program": "our DFT code", "known_error": "In our tests on 61 crystals, our DFT code and VASP agreed within 0.05 eV on a centre and 1 point on a share nine times in ten, but another choice of orbitals often changes a share by 10 to 60% of itself, and typically moves a centre by 0.1 eV, or by 0.3 for an early metal's d and 0.7 for a metal's p."}, "notes": ["Our DFT code projects the states on free atoms' orbitals, made orthogonal by Löwdin's method, and our own script averages over energy, so counts and shares are approximate.", "A shell's centre is the mean energy of the middle 80% of its filled states, over all its element's atoms, and its marks are the means around their 10% and 90% points. Its count includes its share of the bonds, so a formally empty shell has one too.", "What a shell has below the lowest energy that is counted, as in the 2s bands of N, O and F, is left out, so its count can be short.", "Energies are from the valence-band top, and states are counted down to −12 eV, or −17 for Ba 5p. A shell may have gaps between its marks, so its centre is a mean and needn't be a level. Weight in a distant band can pull a mark far out, and the centre too.", "The shares of the highest filled and the lowest empty state are means over any states that are degenerate with them. Those within 0.3 eV can differ, since a flatter band nearby can outweigh that state.", "The rest of the states lies in shells that aren't named, such as most elements' outer s, or in no orbital, as between the atoms. Most metals' empty p shells aren't projected on, so their neighbours' counts and shares take in part of that weight.", "The empty d shell of Ba is projected on for the shares, and not for the counts.", "The d shell of Ba is wide enough to take in part of the neighbours' states, so its weight in the filled states can be too high.", "These states are calculated without spin–orbit coupling, which would split Ba 5p and W 5d.", "The remaining notes are on the crystal's structure and ground state.", "In a wide-gap oxide of Ti, V, Nb, Ta, Mo or W, the gap in r²SCAN is typically 0 to 15% below the measured edge of absorption, by our tests."], "values": {"filled_shells": {"Ba 5p": {"electrons_per_atom": 5.9, "centre_eV": -10.6, "lower_mark_eV": -10.9, "upper_mark_eV": -9.7}, "W 5d": {"electrons_per_atom": 3.1, "centre_eV": -4.04, "lower_mark_eV": -4.7, "upper_mark_eV": -2.9}, "O 2p": {"electrons_per_atom": 5.0, "centre_eV": -2.14, "lower_mark_eV": -4.4, "upper_mark_eV": -0.4}}, "shares_within_0.3_eV_of_the_valence_band_top_percent": {"O 2p": 95, "Ba 5d": 3, "the rest": 2}, "shares_within_0.3_eV_of_the_conduction_band_bottom_percent": {"W 5d": 61, "O 2p": 27, "Ba 5d": 9, "the rest": 4}, "shares_of_the_highest_filled_state_percent": {"O 2p": 97, "Ba 5d": 1, "the rest": 1}, "shares_of_the_lowest_empty_state_percent": {"W 5d": 59, "O 2p": 25, "Ba 5d": 11, "the rest": 5}}, "structure": {"cell": {"a": 10.159, "c": 13.996}, "sites": [["Ba", "18e", 0.3291, 0, 0.25], ["W", "12c", 0, 0, 0.145], ["O", "18e", 0.8549, 0, 0.25], ["O", "36f", -0.0014, 0.1604, 0.0896]], "relaxed_in": "r²SCAN", "starting_structure": "a measured one from the Crystallography Open Database"}, "ground_state": {"method": "r²SCAN", "program": "our DFT code", "energy_above_hull_meV_per_atom": 0, "magnetic_order": "none"}, "notes_on_the_results": {"notes": ["The highest energy at which Ba 5p holds most of the states is −10.36 eV, and the next band begins 5.45 eV above that."]}, "run_times": {"this_property": ["Our DFT code, r²SCAN single point with density of states, 2 runs (28 atoms, 4×4×4 k-mesh, 8×8×8 k-mesh for the density of states): 30 to 50 s each on 16 vCPUs (AMD EPYC).", "Of these, the runs added for the analysis of the shells used 8.0 vCPU-minutes.", "Of these, the runs added for the analysis of the band edges used 13 vCPU-minutes."]}}